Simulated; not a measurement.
{"formula": "Ti2Fe3Si4", "space_group": "Cmce", "property": "plasma frequency and Fermi velocity", "method": {"name": "r²SCAN", "program": "The DFT code and BoltzTraP2 26.3.1", "known_error": "In our tests on 28 metals, its plasma frequencies missed the measured ones by 13% in the median and were mostly too high, most of all in the magnets Fe and FeSn, at 1.7 and 2.6 times the measured."}, "notes": ["BoltzTraP2 interpolated the bands from 1112 irreducible k-points. The sums over the Fermi surface are at 300 K, without spin–orbit coupling. The plasma frequency is Drude's, unscreened. All electrons are taken to have one mean free path λ, which isn't calculated. Correlations that make electrons heavier are left out.", "These are the figures of the magnetic order that is given, and can change much with that order.", "The remaining notes are on the crystal's structure and ground state.", "r²SCAN puts the magnetic metals Cr, Fe and Co too low in energy beside many of their compounds, so one that has been made can seem unstable, most of all where that element is among its competing phases.", "r²SCAN can give a metal moments that are too large, or that the real one lacks, and can choose the wrong order."], "structure": {"cell": {"a": 4.983, "b": 13.834, "c": 6.56}, "sites": [["Ti", "8f", 0, 0.097, 0.3944], ["Fe", "4a", 0, 0, 0], ["Fe", "8e", 0.25, 0.2642, 0.25], ["Si", "8e", 0.25, 0.4356, 0.25], ["Si", "8f", 0, 0.168, 0.0236]], "relaxed_in": "r²SCAN", "starting_structure": "a guess, made by putting other elements into a known structure and scaling its cell"}, "values": {"plasma_frequency_eV": 2.47, "rms_fermi_velocity_1e5_m_per_s": 2.58, "resistivity_times_mean_free_path_1e-16_ohm_m2": 22.7, "lowest_plasma_frequency_eV": 1.69, "highest_plasma_frequency_eV": 2.9, "resistivity_times_mean_free_path_along_best_axis_1e-16_ohm_m2": 17.2, "resistivity_times_mean_free_path_along_worst_axis_1e-16_ohm_m2": 46.6, "spin_polarisation_of_current_percent": 0}, "ground_state": {"method": "r²SCAN", "program": "dft", "energy_above_hull_meV_per_atom": 57, "magnetic_order": "ferromagnetic"}, "notes_on_the_results": {"notes": ["The plasma frequency is 2.90 eV along c, 2.64 along a and 1.69 along b, with a root mean square of 2.47.", "The resistivity times λ is 17.2 × 10⁻¹⁶ Ω m² along c, 19.0 along a and 46.6 along b, with a harmonic mean of 22.7.", "The mean plasma frequency is 1.75 eV for the majority spin and 1.74 eV for the minority spin, which add in squares. In these sums the two spins have 0.18 and 0.26 states per eV and atom, with root-mean-square velocities of 2.87 and 2.37 × 10⁵ m/s. With one relaxation time, the current's spin polarisation is 0%."]}, "run_times": {"this_property": ["r²SCAN single point with band energies, 9 runs (18 atoms, 420 k-points, spin-polarised): from 30 s (bands at 70 k-points) to 1.9 min (bands at 320 k-points) on 16 vCPUs, summing to 8.5 min.", "BoltzTraP2, band interpolation and Boltzmann transport, 4 runs (18 atoms, 18 bands): from 4 s (70 irreducible k-points) to 13 s (1,112 irreducible k-points) on 4 vCPUs (AMD EPYC), summing to 27 s.", "Together these used 2.3 vCPU-hours."]}}